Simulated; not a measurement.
{"formula": "LiAg2RuF8", "space_group": "P2/m", "property": "relaxed structure and formation energy", "method": {"name": "r²SCAN", "program": "dft", "known_error": "On oxides and halides in our tests, it missed measured formation enthalpies by 0.07 eV per atom and volumes by 1% on average. Its competing phases and elements may have used any of our builds. Put on one zero, their energies agreed within 0.13 meV per atom in nine of ten, but about one magnetic run in fifty ended in another state."}, "notes": ["The hull is built from a list of measured and predicted phases of these elements, in the same method. Most of those were relaxed by a learned potential and then loosely by DFT, which in a few left the potential's cell as it was.", "In our tests the cohesive energies of 22 transition metals missed by 0.4 eV per atom on average, and a compound carries its elements' errors in proportion.", "A label such as F1 counts that element's sites, in the structure's order.", "The formation energy is relative to bcc Li, fcc Ag, hcp Ru and F₂ molecules.", "Our list of phases has no other structure of this formula, so none was compared.", "Without a U, r²SCAN can turn an insulating oxide or halide with moments into a metal.", "The calculation leaves out spin–orbit coupling, which is strong on Ru, and can change or remove the moments, and with them the order and any gap.", "r²SCAN can give a metal moments that are too large, or that the real one lacks, and can choose the wrong order."], "caution": "Some of these results are doubtful; see the notes after them.", "values": {"formation_energy_eV_per_atom": -1.894, "energy_above_hull_meV_per_atom": 60, "cohesive_energy_eV_per_atom": 3.61, "band_gap_eV": 0.0, "states_at_fermi_level_per_eV_per_atom": 0.12, "unenhanced_sommerfeld_coefficient_mJ_per_K2_per_mol_of_atoms": 0.28, "density_g_per_cm3": 4.55, "volume_Å3_per_atom": 14.46, "magnetic_order": "ferromagnetic", "kind_of_order_is_decided_in_this_method": false, "net_moment_μB_per_formula_unit": 3.0, "dimensions_of_bonding": 3, "is_polar": false, "nearest_neighbours_Å": {"Li–F": 1.79, "Ru–F": 1.89, "Ag–F": 2.23}, "neighbours": {"Li": "6 F (2 at 1.79 and 4 at 2.50 Å, the nearest two 180° apart)", "Ag": "6 F (2 at 2.23, 2 at 2.34 and 2 at 2.51 Å) [AgF₆ octahedron, uneven bonds, angles 74 to 100°]", "Ru": "6 F (4 at 1.89 and 2 at 1.92 Å) [RuF₆ octahedron]", "F1": "1 Li at 1.79 Å and 2 Ag at 2.23 Å", "F2": "1 Ru at 1.92 Å and 2 Ag at 2.34 Å", "F3": "1 Ru at 1.89 Å, 1 Li at 2.50 Å and 1 Ag at 2.51 Å"}, "shortest_distances_of_other_pairs_Å": {"Ag–Ag": 3.25, "Li–Ru": 3.49, "Li–Ag": 3.69, "Ag–Ru": 3.8}, "lowest_mixture_of_other_formulas": [{"formula": "AgRuF6", "space_group": "R-3", "share_of_atoms": 0.667, "formation_energy_eV_per_atom": -1.849, "structure_is_from": "Alexandria"}, {"formula": "AgF", "space_group": "P6_3/mmc", "share_of_atoms": 0.167, "formation_energy_eV_per_atom": -1.159, "structure_is_from": "our own calculations"}, {"formula": "LiF", "space_group": "Fm-3m", "share_of_atoms": 0.167, "formation_energy_eV_per_atom": -3.171, "structure_is_from": "the Materials Project"}], "energy_above_that_mixture_meV_per_atom": 60}, "structure": {"cell": {"a": 5.047, "b": 6.986, "c": 4.96, "beta": 97.22}, "sites": [["Li", "1a", 0, 0, 0], ["Ag", "2l", 0.5, 0.2326, 0.5], ["Ru", "1b", 0, 0.5, 0], ["F", "2m", 0.284, 0, 0.2543], ["F", "2n", 0.3134, 0.5, 0.2618], ["F", "4o", 0.1485, 0.3045, 0.8009]], "relaxed_in": "r²SCAN", "before_relaxation": {"source": "a calculated one from the Alexandria database", "space_group": "P2/m", "cell": {"a": 5.079, "b": 7.082, "c": 5.182, "beta": 97.37}, "sites": [["Li", "1a", 0, 0, 0], ["Ag", "2l", 0.5, 0.2334, 0.5], ["Ru", "1b", 0, 0.5, 0], ["F", "2m", 0.28, 0, 0.263], ["F", "2n", 0.3039, 0.5, 0.2704], ["F", "4o", 0.16, 0.3032, 0.8166]]}}, "notes_on_the_results": {"notes": ["DFT reaches this structure both by itself and after a learned potential has taken the relaxation's first steps. No distortion of lower symmetry was looked for, except any that an order of spins or orbitals brings, so the crystal may be unstable against one.", "The states at the Fermi level are averaged over about 0.1 eV. Its bands overlap so little that this average may be what gives it most of them, so they and the Sommerfeld coefficient are only rough.", "Through its 6 F, Li shares edges with 2 Ru, and corners with 8 Ag. Through its 6 F, Ag shares edges with 2 Ag, and corners with 4 Li and 4 Ru. Through its 6 F, Ru shares edges with 2 Li, and corners with 8 Ag.", "The AgF in the mixture lies 20 meV per atom below a measured form, which is in space group Fm-3m (COD 9008598).", "The magnetic order is undecided, since the lowest states are too close to rank with confidence.", "It has no gap, as the valence and conduction bands overlap, by at least 0.09 eV."]}, "run_times": {"relaxation_and_ground_state": ["The learned potential PET-MAD, first guess at the structure, which DFT may not use (12 atoms): 8 s on 4 vCPUs (AMD EPYC).", "r²SCAN single point, 10 runs (12 atoms): from 11 s (108 k-points, light settings) to 28 s (120 k-points, spin-polarised, light settings) on 4 vCPUs (Intel Xeon), summing to 3.3 min.", "r²SCAN single point, 14 runs (24 atoms, spin-polarised, light settings): from 5 s to 23 s (both of those: 60 k-points) on 16 vCPUs, summing to 2.5 min.", "r²SCAN relaxation, 9 runs (spin-polarised): from 10 s (12 atoms, 90 k-points, 5 steps) to 47 s (12 atoms, 512 k-points, 2 steps) on 16 vCPUs, summing to 4.3 min.", "r²SCAN single point with band energies, 3 runs (12 atoms, 512 k-points, spin-polarised): from 27 s (bands at 35 k-points) to 55 s (bands at 358 k-points) on 16 vCPUs (Intel Xeon), summing to 1.9 min.", "Together these used 2.6 vCPU-hours."]}}